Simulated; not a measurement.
{"material": "amorphous Si₅₅C₃₅H₁₀ at 2.130 g/cm³", "family": "covalent amorphous films", "design": {"base": "Si", "second": "C", "second_percent": 35, "third": "H", "third_percent": 10, "fourth": null, "fourth_percent": 0, "packing": 87}, "nominal_atomic_percent": {"C": 35.0, "H": 10.0, "Si": 55.0}, "method": "One cell of this glass, which learned potentials quenched from the melt and DFT then relaxed. One cell's values scatter about the glass's. Springs hindered gas molecules from forming while it was hot, and where there is Si they also hinder any O from bonding to C or H. The density is an input. So fast a quench leaves far more dangling bonds than a real film has, and the composition may really crystallise or unmix. VASP then calculated the cells in r²SCAN+rVV10 at one k-point, without spin. A cell counts as relaxed if no force is over 0.15 eV/Å. A learned potential proposes how the ions follow a strain or a field, and directions in which it slides are pinned. That can leave one cell's modulus a fifth too high. The moduli are Voigt's averages, an upper bound. Neighbours are counted within 0.4 Å of the sum of their covalent radii but not across four-membered rings, and their means are over the atoms other than hydrogen. The mean bond length averages each kind of bond's median, and leaves out bonds to hydrogen. The formation energy is from the elements' crystals and molecules, whose runs had their own cutoff and k-meshes, with no correction. The electrons' responses are plain r²SCAN's. The spectrum is of independent electrons on a finer mesh, with the empty bands raised by HSE06's shift. The index is at 633 nm, from ε∞ in a finite field, with that spectrum's dispersion. A defect's absorption can pull a cell's index below √ε∞.", "check_against_measurements": {"summary": "Against measurements on deposited films, at their measured densities, this method's mean error, and its root-mean-square error in a change, were: Young's modulus 15% high and 31% (9 cases, and 4 with no value); index 31% high and 76% (10 cases, and 7 with no value); dielectric constant κ 4% low and 23% (13 cases, and 1 with no value). Over amorphous materials of all sorts, they were 1% high and 2% for 50 bond lengths, and 1% high and 13% for 53 coordination numbers. The index did no better than predicting no change. No formation energy or thermal conductivity was compared.", "properties": {"Young's modulus": {"bar": "missed, with an error in a change of 31%, against a bar of 22% and 143% for predicting no change", "least_change_taken_as_resolved": "37%"}, "dielectric constant κ": {"bar": "missed, with an error in a change of 23%, against a bar of 15% and 40% for predicting no change", "least_change_taken_as_resolved": "27%"}, "mean bond length": {"bar": "missed, with an error in a change of 2.7% among films, against a bar of 2% and 22% for predicting no change", "least_change_taken_as_resolved": "4%"}, "mean coordination number": {"bar": "missed, with an error in a change of 13% (15% among films), against a bar of 10% and 69% for predicting no change", "least_change_taken_as_resolved": "17%"}}, "failed": {"refractive index": "an error in a change of 76%, against a bar of 3.5% and 18% for predicting no change"}}, "atoms_in_the_cell": {"C": 37, "H": 10, "Si": 58}, "density_g_per_cm3": 2.13, "youngs_modulus_gpa": 133.275, "mean_coordination": 3.937, "mean_bond_length_angstrom": 2.022, "formation_energy_ev_per_atom": 0.255, "pressure_gpa": -5.455, "bulk_modulus_gpa": 64.006, "shear_modulus_gpa": 57.797, "failures": [], "structure_from_the_learned_potential": {"cubic_cell_side_angstrom": 11.755, "positions_angstrom": {"C": [[1.394, 10.038, 2.858], [3.884, 0.441, 10.929], [7.68, 6.422, 3.064], [4.029, 10.344, 1.71], [4.134, 2.936, 0.743], [1.637, 0.899, 1.277], [3.242, 8.112, 3.954], [6.323, 11.652, 9.259], [8.994, 11.408, 10.812], [8.769, 3.954, 0.912], [7.607, 2.217, 7.798], [4.243, 9.415, 10.577], [6.765, 2.034, 11.113], [6.296, 5.051, 0.542], [2.646, 7.834, 0.863], [4.728, 5.228, 5.088], [8.365, 1.472, 4.947], [6.31, 5.302, 8.207], [5.856, 7.954, 0.94], [3.584, 2.559, 3.399], [5.37, 2.164, 5.759], [4.835, 2.713, 9.142], [8.667, 0.942, 1.767], [3.927, 11.124, 4.658], [3.622, 5.43, 2.296], [1.507, 10.376, 11.544], [6.497, 10.827, 0.345], [6.557, 7.823, 10.045], [6.55, 9.645, 3.343], [4.168, 5.744, 10.804], [6.648, 3.385, 3.074], [3.701, 0.171, 7.634], [0.788, 6.647, 2.839], [5.412, 8.354, 5.835], [7.749, 4.43, 5.654], [5.84, 0.817, 2.88], [6.536, 11.131, 6.296]], "H": [[9.573, 3.596, 3.733], [1.557, 3.59, 1.741], [1.379, 5.85, 11.047], [10.467, 9.086, 11.255], [8.951, 4.52, 8.125], [10.236, 3.295, 5.982], [11.323, 4.667, 11.683], [2.225, 7.876, 9.988], [8.73, 6.597, 8.81], [2.935, 2.764, 7.032]], "Si": [[3.189, 9.945, 3.321], [9.745, 11.094, 2.174], [4.223, 8.824, 0.617], [2.57, 6.732, 11.074], [6.303, 7.746, 2.755], [4.763, 4.628, 9.144], [7.118, 8.996, 11.653], [3.75, 4.389, 3.724], [2.722, 11.041, 6.12], [8.177, 11.137, 9.102], [7.19, 7.942, 6.455], [7.428, 4.812, 2.052], [5.588, 10.088, 5.016], [7.292, 6.908, 8.592], [2.473, 9.748, 10.077], [4.696, 2.081, 10.965], [4.165, 2.023, 7.389], [9.063, 3.22, 5.072], [7.374, 3.747, 11.525], [2.923, 11.439, 0.64], [9.705, 0.353, 5.905], [7.694, 0.486, 0.135], [6.11, 3.836, 4.909], [4.109, 7.798, 7.132], [9.717, 2.231, 0.897], [10.604, 4.297, 1.183], [7.553, 1.57, 3.185], [9.296, 7.384, 3.433], [8.439, 9.696, 3.789], [5.177, 2.472, 2.27], [10.253, 1.045, 10.55], [5.284, 11.028, 10.709], [4.826, 7.198, 4.419], [2.563, 6.916, 2.529], [11.066, 5.727, 2.996], [9.357, 9.877, 0.099], [2.735, 0.183, 9.364], [6.95, 1.255, 6.21], [5.426, 10.886, 7.846], [5.817, 6.627, 11.358], [6.521, 1.776, 9.238], [5.781, 10.871, 2.077], [4.657, 5.551, 7.031], [4.394, 4.788, 0.741], [8.224, 10.178, 6.269], [2.531, 2.484, 1.751], [1.257, 9.133, 1.132], [11.457, 8.122, 2.576], [4.542, 1.143, 4.308], [7.985, 6.215, 5.005], [7.655, 4.126, 7.528], [2.329, 8.609, 5.631], [5.104, 8.722, 9.093], [0.823, 0.395, 11.171], [0.505, 11.691, 2.642], [0.373, 9.43, 4.434], [9.234, 1.226, 8.147], [0.269, 11.709, 5.084]]}}, "structure_relaxed_by_dft": {"cubic_cell_side_angstrom": 11.755, "positions_angstrom": {"C": [[1.383, 10.025, 2.866], [3.896, 0.471, 10.954], [7.661, 6.446, 3.051], [4.021, 10.346, 1.699], [4.147, 2.934, 0.756], [1.63, 0.923, 1.297], [3.241, 8.116, 3.954], [6.307, 11.672, 9.25], [8.984, 11.396, 10.775], [8.804, 3.977, 0.905], [7.608, 2.236, 7.789], [4.159, 9.453, 10.525], [6.787, 2.051, 11.097], [6.324, 5.053, 0.543], [2.624, 7.824, 0.827], [4.735, 5.244, 5.098], [8.381, 1.49, 4.939], [6.304, 5.32, 8.196], [5.83, 7.969, 0.905], [3.585, 2.563, 3.406], [5.373, 2.185, 5.756], [4.834, 2.721, 9.133], [8.663, 0.939, 1.755], [3.933, 11.13, 4.652], [3.672, 5.454, 2.309], [1.5, 10.43, 11.534], [6.491, 10.832, 0.329], [6.533, 7.851, 10.019], [6.564, 9.655, 3.332], [4.192, 5.69, 10.823], [6.668, 3.387, 3.068], [3.675, 0.192, 7.646], [0.798, 6.668, 2.792], [5.411, 8.376, 5.827], [7.756, 4.451, 5.642], [5.846, 0.814, 2.877], [6.546, 11.153, 6.292]], "H": [[9.544, 3.633, 3.687], [1.586, 3.648, 1.754], [1.54, 5.499, 11.485], [10.461, 9.067, 11.287], [8.945, 4.529, 8.147], [10.27, 3.341, 5.929], [11.368, 4.68, 0.015], [2.012, 7.257, 9.911], [8.731, 6.626, 8.816], [2.926, 2.805, 7.026]], "Si": [[3.194, 9.942, 3.307], [9.757, 11.085, 2.158], [4.176, 8.841, 0.551], [2.519, 6.559, 11.123], [6.286, 7.768, 2.725], [4.77, 4.635, 9.177], [7.098, 9.01, 11.633], [3.741, 4.4, 3.739], [2.744, 11.035, 6.14], [8.165, 11.083, 9.043], [7.202, 7.975, 6.44], [7.438, 4.835, 2.07], [5.605, 10.104, 5.007], [7.293, 6.932, 8.564], [2.309, 9.761, 9.887], [4.712, 2.09, 10.967], [4.151, 2.041, 7.386], [9.072, 3.246, 5.05], [7.382, 3.721, 11.597], [2.919, 11.449, 0.634], [9.722, 0.378, 5.913], [7.696, 0.482, 0.109], [6.115, 3.838, 4.897], [4.116, 7.804, 7.141], [9.722, 2.219, 0.884], [10.653, 4.228, 1.239], [7.555, 1.572, 3.182], [9.305, 7.374, 3.407], [8.462, 9.701, 3.802], [5.188, 2.469, 2.275], [10.249, 1.033, 10.541], [5.257, 11.04, 10.698], [4.838, 7.213, 4.412], [2.599, 6.94, 2.506], [11.084, 5.745, 2.98], [9.352, 9.888, 0.089], [2.731, 0.205, 9.423], [6.954, 1.27, 6.204], [5.409, 10.898, 7.844], [5.803, 6.628, 11.339], [6.51, 1.782, 9.225], [5.779, 10.864, 2.064], [4.648, 5.546, 7.055], [4.429, 4.777, 0.747], [8.228, 10.179, 6.365], [2.533, 2.502, 1.768], [1.27, 9.156, 1.093], [11.502, 8.186, 2.598], [4.541, 1.147, 4.308], [7.968, 6.241, 4.989], [7.652, 4.145, 7.519], [2.344, 8.585, 5.653], [5.058, 8.743, 9.101], [0.81, 0.429, 11.186], [0.5, 11.696, 2.635], [0.387, 9.46, 4.491], [9.229, 1.231, 8.149], [0.289, 0.017, 5.088]]}}, "run_times": ["melt and quenches on learned NEPs in LAMMPS, and an anneal on PET-MAD-S 1.6, 6 runs (105 to 110 atoms): 4,195 to 4,816 s each on 4 vCPUs (AMD EPYC).", "r²SCAN+rVV10 relaxation in VASP, 6 runs (105 to 110 atoms): 368 to 1,528 s each on 16 vCPUs (AMD EPYC, Intel Xeon).", "r²SCAN response to a field in VASP, 4 runs (105 to 110 atoms): 816 to 2,783 s each on 16 vCPUs (AMD EPYC, Intel Xeon).", "r²SCAN+rVV10 force constants in VASP, 4 runs (105 to 110 atoms): 460 to 904 s each on 16 vCPUs (AMD EPYC, Intel Xeon).", "r²SCAN+rVV10 elastic constants in VASP, 6 runs (105 to 110 atoms): 811 to 1,555 s each on 16 vCPUs (AMD EPYC, Intel Xeon).", "HSE06 levels in VASP, 4 runs (105 to 110 atoms): 57 to 112 s each on 16 vCPUs (AMD EPYC, Intel Xeon).", "r²SCAN optical spectrum in VASP, 4 runs (105 to 110 atoms): 351 to 676 s each on 16 vCPUs (AMD EPYC, Intel Xeon).", "r²SCAN response to a field in VASP (again, by damped steps, as the Born charges had missed their sum rule), 2 runs (105 to 107 atoms): 4,085 to 4,450 s each on 16 vCPUs (Intel Xeon)."]}